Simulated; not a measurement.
{"formula": "Pd2Te3Se", "space_group": "C2/m", "property": "Bader charges", "method": {"name": "r²SCAN+rVV10, with Bader's analysis of the density", "program": "our DFT code", "known_error": "In our tests on over 100 crystals, our DFT code's and VASP's mean charges of an element differed by 0.01 e in the median, and by about 0.3 e at most, in perchlorates, where our DFT code's match a calculation with all the electrons."}, "notes": ["Sites are numbered by element in the order of the structure's list, and are given only where an element's atoms differ by 0.05 e or more.", "A Bader charge is not an oxidation state: in a salt it's usually smaller, and in an alloy it also counts how the atoms share the space.", "Our own script averages the atoms' charges, and gives any maximum of the density on a bond between two like atoms of a non-metal or metalloid to those atoms.", "Electrons between the atoms, as in an electride, count as an atom's unless the density has a maximum there.", "The values leave out spin–orbit coupling."], "values": {"mean_charges_e": {"Pd": -0.04, "Te": 0.11, "Se": -0.24}, "charges_of_unlike_sites_e": {"Pd1": -0.17, "Pd2": 0.0, "Pd3": 0.0}, "mean_basin_volumes_Å3": {"Pd": 17.2, "Te": 30.6, "Se": 26.0}}, "structure": {"cell": {"a": 12.805, "b": 7.876, "c": 6.971, "beta": 119.94}, "sites": [["Pd", "2a", 0, 0, 0], ["Pd", "2b", 0, 0.5, 0], ["Pd", "4f", 0.25, 0.25, 0.5], ["Te", "4i", 0.2398, 0, 0.2254], ["Te", "8j", 0.0095, 0.2483, 0.2702], ["Se", "4i", 0.273, 0, 0.7509]], "relaxed_in": "r²SCAN+rVV10", "starting_structure": "a calculated one from the Alexandria database"}, "ground_state": {"method": "r²SCAN+rVV10", "program": "our DFT code", "energy_above_hull_meV_per_atom": 73, "magnetic_order": "none"}, "run_times": {"this_property": ["Our DFT code, r²SCAN+rVV10 single point with Bader charges (12 atoms, 336 k-points): 27 s on 16 vCPUs (Intel Xeon)."]}}